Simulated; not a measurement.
{"formula": "LaZn2", "space_group": "P-62m", "property": "Bader charges", "method": {"name": "r²SCAN, with Bader's analysis of the density", "program": "our DFT code", "known_error": "In our tests on over 100 crystals, our DFT code's and VASP's mean charges of an element differed by 0.01 e in the median, and by about 0.3 e at most, in perchlorates, where our DFT code's match a calculation with all the electrons."}, "notes": ["Sites are numbered by element in the order of the structure's list, and are given only where an element's atoms differ by 0.05 e or more.", "A Bader charge is not an oxidation state: in a salt it's usually smaller, and in an alloy it also counts how the atoms share the space.", "Our own script averages the atoms' charges, and gives any maximum of the density on a bond between two like atoms of a non-metal or metalloid to those atoms.", "Electrons between the atoms, as in an electride, count as an atom's unless the density has a maximum there."], "caution": "The crystal's structure or ground state is in some doubt; see the notes after the results.", "values": {"mean_charges_e": {"La": 1.18, "Zn": -0.59}, "charges_of_unlike_sites_e": {"Zn1": -0.6, "Zn2": -0.82, "Zn3": -0.44}, "mean_basin_volumes_Å3": {"La": 24.1, "Zn": 21.0}}, "structure": {"cell": {"a": 7.123, "c": 4.504}, "sites": [["La", "3f", 0.4271, 0, 0], ["Zn", "1a", 0, 0, 0], ["Zn", "2d", "1/3", "2/3", 0.5], ["Zn", "3g", 0.7744, 0, 0.5]], "relaxed_in": "r²SCAN", "starting_structure": "a calculated one from the Alexandria database"}, "ground_state": {"method": "r²SCAN", "program": "our DFT code", "energy_above_hull_meV_per_atom": 64, "magnetic_order": "none"}, "notes_on_the_results": {"notes": ["The remaining notes are on the crystal's structure and ground state.", "The crystal lies 64 meV per atom above another structure of this formula, one from the Materials Project in space group Imma."]}, "run_times": {"this_property": ["Our DFT code, r²SCAN single point with Bader charges (9 atoms, 539 k-points): 42 s on 4 vCPUs (Intel Xeon)."]}}